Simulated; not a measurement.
{"formula": "C17H16N2O", "space_group": "P1", "property": "electric field gradients and quadrupole couplings", "method": {"name": "r²SCAN+rVV10", "program": "dft", "known_error": "In our tests on 74 crystals, 83 quadrupole couplings of various elements lay typically 10% from the measured ones, and within 25% four times in five, though small ones can be far off."}, "notes": ["The gradients are for atoms at rest. Vzz is the tensor's principal value of largest size. A coupling is the size of eQVzz/h, for the isotope's tabulated quadrupole moment Q (Stone, IAEA, INDC(NDS)-0833, 2021). A site's number counts its element's sites in the structure's order.", "Our tests had no ²H, and no ¹⁴N in a molecule. Where water or a CH₃, NH₃ or NH₄ group turns, a measured coupling is an average, and can be far smaller.", "The remaining notes are on the crystal's structure and ground state.", "In a crystal of molecules, the gap in r²SCAN+rVV10 was typically 35 to 45% narrower than by G₀W₀ in our tests."], "caution": "Some of these results are doubtful; see the notes after them.", "structure": {"cell": {"a": 4.947, "b": 5.539, "c": 11.633, "alpha": 84.39, "beta": 79.86, "gamma": 88.45}, "sites": [["C", "1a", 0, 0, 0], ["C", "1a", 0.014, 0.0221, 0.4619], ["C", "1a", 0.0214, 0.2329, 0.8115], ["C", "1a", 0.1747, 0.1659, 0.0302], ["C", "1a", 0.1951, 0.4002, 0.8426], ["C", "1a", 0.2326, 0.0613, 0.3528], ["C", "1a", 0.2721, 0.3654, 0.9522], ["C", "1a", 0.2968, 0.1649, 0.1404], ["C", "1a", 0.3843, 0.4322, 0.1368], ["C", "1a", 0.4402, 0.8651, 0.3462], ["C", "1a", 0.4586, 0.5141, 0.0057], ["C", "1a", 0.5822, 0.9619, 0.6515], ["C", "1a", 0.6039, 0.176, 0.5772], ["C", "1a", 0.7787, 0.7801, 0.6316], ["C", "1a", 0.8195, 0.2067, 0.4832], ["C", "1a", 0.9241, 0.0352, 0.8896], ["C", "1a", 0.9943, 0.8097, 0.5369], ["H", "1a", 0.0089, 0.9382, 0.2402], ["H", "1a", 0.0237, 0.4539, 0.2325], ["H", "1a", 0.1456, 0.6657, 0.5211], ["H", "1a", 0.2672, 0.5558, 0.7818], ["H", "1a", 0.3444, 0.2282, 0.3571], ["H", "1a", 0.4294, 0.7095, 0.9886], ["H", "1a", 0.483, 0.0489, 0.1319], ["H", "1a", 0.4139, 0.9406, 0.7251], ["H", "1a", 0.4529, 0.3201, 0.5929], ["H", "1a", 0.5557, 0.4521, 0.1831], ["H", "1a", 0.6745, 0.4706, 0.9734], ["H", "1a", 0.7642, 0.6138, 0.6898], ["H", "1a", 0.7895, 0.9073, 0.8639], ["H", "1a", 0.8331, 0.3734, 0.4254], ["H", "1a", 0.9294, 0.8424, 0.0596], ["H", "1a", 0.9616, 0.2543, 0.7257], ["O", "1a", 0.1551, 0.5703, 0.1876], ["N", "1a", 0.1041, 0.0948, 0.2479], ["N", "1a", 0.6032, 0.7118, 0.337]], "relaxed_in": "r²SCAN+rVV10", "starting_structure": "a measured one from the Crystallography Open Database"}, "values": {"sites": {"C1": {"Vzz_1e21_V_per_m2": 2.95, "asymmetry": 0.04}, "C2": {"Vzz_1e21_V_per_m2": -2.15, "asymmetry": 0.98}, "C3": {"Vzz_1e21_V_per_m2": 2.86, "asymmetry": 0.13}, "C4": {"Vzz_1e21_V_per_m2": 2.54, "asymmetry": 0.54}, "C5": {"Vzz_1e21_V_per_m2": 2.57, "asymmetry": 0.21}, "C6": {"Vzz_1e21_V_per_m2": 2.15, "asymmetry": 0.95}, "C7": {"Vzz_1e21_V_per_m2": 2.95, "asymmetry": 0.33}, "C8": {"Vzz_1e21_V_per_m2": 2.02, "asymmetry": 0.33}, "C9": {"Vzz_1e21_V_per_m2": 3.4, "asymmetry": 0.36}, "C10": {"Vzz_1e21_V_per_m2": -3.93, "asymmetry": 0.1}, "C11": {"Vzz_1e21_V_per_m2": 0.71, "asymmetry": 0.76}, "C12": {"Vzz_1e21_V_per_m2": 3.08, "asymmetry": 0.08}, "C13": {"Vzz_1e21_V_per_m2": 2.96, "asymmetry": 0.17}, "C14": {"Vzz_1e21_V_per_m2": 2.91, "asymmetry": 0.14}, "C15": {"Vzz_1e21_V_per_m2": 3.01, "asymmetry": 0.1}, "C16": {"Vzz_1e21_V_per_m2": 2.82, "asymmetry": 0.09}, "C17": {"Vzz_1e21_V_per_m2": 2.8, "asymmetry": 0.17}, "H1": {"Vzz_1e21_V_per_m2": 3.39, "asymmetry": 0.18, "isotope": "2H", "quadrupole_coupling_size_MHz": 0.234, "highest_NQR_line_MHz": 0.187}, "H2": {"Vzz_1e21_V_per_m2": 3.81, "asymmetry": 0.13, "isotope": "2H", "quadrupole_coupling_size_MHz": 0.263, "highest_NQR_line_MHz": 0.206}, "H3": {"Vzz_1e21_V_per_m2": 2.86, "asymmetry": 0.08, "isotope": "2H", "quadrupole_coupling_size_MHz": 0.198, "highest_NQR_line_MHz": 0.152}, "H4": {"Vzz_1e21_V_per_m2": 2.9, "asymmetry": 0.07, "isotope": "2H", "quadrupole_coupling_size_MHz": 0.2, "highest_NQR_line_MHz": 0.153}, "H5": {"Vzz_1e21_V_per_m2": 2.53, "asymmetry": 0.03, "isotope": "2H", "quadrupole_coupling_size_MHz": 0.175, "highest_NQR_line_MHz": 0.132}, "H6": {"Vzz_1e21_V_per_m2": 2.76, "asymmetry": 0.02, "isotope": "2H", "quadrupole_coupling_size_MHz": 0.191, "highest_NQR_line_MHz": 0.144}, "H7": {"Vzz_1e21_V_per_m2": 2.53, "asymmetry": 0.05, "isotope": "2H", "quadrupole_coupling_size_MHz": 0.175, "highest_NQR_line_MHz": 0.133}, "H8": {"Vzz_1e21_V_per_m2": 2.85, "asymmetry": 0.06, "isotope": "2H", "quadrupole_coupling_size_MHz": 0.197, "highest_NQR_line_MHz": 0.151}, "H9": {"Vzz_1e21_V_per_m2": 2.91, "asymmetry": 0.05, "isotope": "2H", "quadrupole_coupling_size_MHz": 0.201, "highest_NQR_line_MHz": 0.153}, "H10": {"Vzz_1e21_V_per_m2": 2.62, "asymmetry": 0.04, "isotope": "2H", "quadrupole_coupling_size_MHz": 0.181, "highest_NQR_line_MHz": 0.138}, "H11": {"Vzz_1e21_V_per_m2": 2.68, "asymmetry": 0.01, "isotope": "2H", "quadrupole_coupling_size_MHz": 0.185, "highest_NQR_line_MHz": 0.14}, "H12": {"Vzz_1e21_V_per_m2": 2.87, "asymmetry": 0.07, "isotope": "2H", "quadrupole_coupling_size_MHz": 0.199, "highest_NQR_line_MHz": 0.152}, "H13": {"Vzz_1e21_V_per_m2": 2.92, "asymmetry": 0.06, "isotope": "2H", "quadrupole_coupling_size_MHz": 0.202, "highest_NQR_line_MHz": 0.155}, "H14": {"Vzz_1e21_V_per_m2": 2.79, "asymmetry": 0.07, "isotope": "2H", "quadrupole_coupling_size_MHz": 0.193, "highest_NQR_line_MHz": 0.148}, "H15": {"Vzz_1e21_V_per_m2": 2.8, "asymmetry": 0.06, "isotope": "2H", "quadrupole_coupling_size_MHz": 0.193, "highest_NQR_line_MHz": 0.148}, "H16": {"Vzz_1e21_V_per_m2": 2.86, "asymmetry": 0.06, "isotope": "2H", "quadrupole_coupling_size_MHz": 0.198, "highest_NQR_line_MHz": 0.151}, "O": {"Vzz_1e21_V_per_m2": -16.5, "asymmetry": 0.9, "isotope": "17O", "quadrupole_coupling_size_MHz": 10.2, "highest_NQR_line_MHz": 2.75}, "N1": {"Vzz_1e21_V_per_m2": -10.2, "asymmetry": 0.35, "Vzz_axis": "at 65° to the line to its nearest atom, an H", "isotope": "14N", "quadrupole_coupling_size_MHz": 5.03, "highest_NQR_line_MHz": 4.22}, "N2": {"Vzz_1e21_V_per_m2": -7.99, "asymmetry": 0.1, "Vzz_axis": "towards a neighbouring C", "isotope": "14N", "quadrupole_coupling_size_MHz": 3.95, "highest_NQR_line_MHz": 3.06}}}, "ground_state": {"method": "r²SCAN+rVV10", "program": "dft", "energy_above_hull_meV_per_atom": 194, "magnetic_order": "none"}, "notes_on_the_results": {"notes": ["By Löwdin's projections, N1's p orbital along the axis of Vzz holds 1.70 electrons, and the two across it 1.18 each on average; N2's p orbital along the axis of Vzz holds 1.49 electrons, and the two across it 1.12 each on average. These counts move charge from anions to cations, so they compare only between sites with like neighbours, and to about 0.03 electron. In our tests such counts followed large changes of a gradient, but not always those of about 10%.", "Where the asymmetry is near 1, Vzz's sign and axis say little.", "The remaining notes are on the crystal's structure and ground state.", "Its volume ends 7% smaller than in the measured structure from which it began. The calculation leaves out thermal and zero-point expansion."]}, "run_times": {"this_property": ["r²SCAN+rVV10 single point with electric field gradients (36 atoms, 144 k-points): 30 s on 16 vCPUs (Intel Xeon).", "r²SCAN+rVV10 single point (36 atoms, 144 k-points): 21 s on 16 vCPUs (AMD EPYC).", "Together these used 14 vCPU-minutes."]}}